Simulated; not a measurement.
{"formula": "KGdW2O8", "space_group": "C2/c", "property": "refractive index and optical absorption", "method": {"name": "r²SCAN by independent particles, moved to HSE06's gap, without excitons, local fields, phonons or spin–orbit coupling", "program": "dft", "known_error": "We have no test on magnets, and in our tests on 54 other crystals with direct gaps over 1.2 eV, it missed the refractive index measured below the gap by 3% on average."}, "notes": ["In a magnet one shift for all transitions is crude, and those within an ion's own shell, which colour many such crystals, are missing. If p, d or f levels of W form a band edge, spin–orbit coupling mixes them, which can brighten a weak or forbidden transition, though not one that parity forbids, and can shrink the spread between polarisations. r²SCAN misplaces the f levels of Gd, so the transitions from or to them are unreliable.", "The onsets share the error of HSE06's gap. In our tests on 35 oxides of early transition metals to which it gave over 4 eV, HSE06's gap was always wider than the measured one, mostly an edge of absorption, by 1.0 eV on average.", "Coordinates of k are in the reciprocal axes of the conventional cell.", "The remaining notes are on the crystal's structure and ground state.", "A real form can lie above another if it is made at high pressure or temperature. DFT can also misrank two forms, as r²SCAN puts rutile above anatase, and hcp Co above bcc.", "In a wide-gap oxide of Ti, V, Nb, Ta, Mo or W, the gap in r²SCAN is typically 0 to 15% below the measured edge of absorption, by our tests.", "r²SCAN can choose the wrong magnetic order, or give one to a crystal that really has none."], "caution": "The crystal's structure or ground state is in some doubt; see the notes after the results.", "values": {"refractive_index_at_long_wavelengths": 2.09, "electronic_permittivity": 4.37, "refractive_index_at_589_nm": 2.15, "refractive_index_at_589_nm_by_polarisation": {"at 31° from c": 2.1, "at 32° from a": 2.16, "along b": 2.18}, "birefringence_at_long_wavelengths": 0.08, "birefringence_at_589_nm": 0.085, "abbe_number": 27, "onset_of_direct_absorption_at_1_per_μm_eV": 4.75, "onset_above_band_gap_eV": 0.08, "onset_of_direct_absorption_at_10_per_μm_eV": 5.13, "direct_absorption_at_589_nm_per_μm": 0, "efficiency_of_an_ideal_solar_cell_0.5_μm_thick_by_direct_absorption_percent": 0.0}, "measured": ["Measured: refractive index 2.02 (at 800 nm)."], "structure": {"cell": {"a": 8.372, "b": 10.141, "c": 7.587, "beta": 90.9}, "sites": [["K", "4e", 0, 0.1828, 0.25], ["Gd", "4e", 0, 0.7528, 0.25], ["W", "8f", 0.1929, 0.5004, 0.4828], ["O", "8f", -0.0043, 0.3801, 0.0195], ["O", "8f", 0.1764, 0.1238, 0.9266], ["O", "8f", 0.1728, 0.1299, 0.5662], ["O", "8f", 0.1825, 0.4351, 0.7522]], "relaxed_in": "r²SCAN", "starting_structure": "a calculated one from the Materials Project"}, "ground_state": {"method": "r²SCAN", "program": "dft", "energy_above_hull_meV_per_atom": 6, "magnetic_order": "ferromagnetic", "kind_of_order_is_decided_in_this_method": false}, "notes_on_the_results": {"notes": ["Every transition is moved up by 1.09 eV, which makes the least direct gap 4.71 eV, as in HSE06. The band gap in HSE06 is 4.67 eV, and without phonons nothing is absorbed between the two.", "The transition across r²SCAN's least direct gap, at a point near k = (0.38, 0.29, −0.17), is weak: its Kane energy 2|p|²/m is 0.09 eV, as a mean over polarisations. That is summed over the 2 transitions within about 0.03 eV of the lowest. The first transition at that point whose mean Kane energy is 1 eV or more lies 0.51 eV higher.", "Some polarisation reaches 1 per μm at 4.72 eV, and at 4.90 eV all of them do, a spread of 0.18 eV. The first polarisation lies along b and the last nearly perpendicular to the ab plane, 90° apart.", "Up to 12 eV, the mean ε₂, smoothed by 0.1 eV, has peaks of 8.2 at 6.3 eV and 4.5 at 10.8 eV.", "The remaining notes are on the crystal's structure and ground state.", "The crystal lies 6 meV per atom above another structure of this formula, one built by analogy with a form of KSmW₂O₈, in space group C2/m.", "The magnetic order is undecided, since the lowest states are too close to rank with confidence."]}, "run_times": {"this_property": ["HSE06 single point with band energies (24 atoms, 3×3×3 k-mesh, bands at 7 k-points, spin-polarised): 51 s on 16 vCPUs (AMD EPYC).", "r²SCAN single point with independent-particle optics (24 atoms, 128 k-points, 64-point k-mesh for the optics, 224 bands, k·p interpolation between the k-points, spin-polarised): 91 s on 16 vCPUs (AMD EPYC).", "r²SCAN single point with independent-particle optics (24 atoms, 128 k-points, 1 k-point for the optics, 85 empty bands, spin-polarised): 82 s on 16 vCPUs (AMD EPYC).", "Together these used 60 vCPU-minutes."]}}